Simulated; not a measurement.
{"material": "Hf0.5Zr0.5O2 with Ga on 6.25% of the cation sites and compensating vacancies on 1.56% of the O sites, as a (001) film at +1% biaxial strain", "series": ["Hf0.5Zr0.5O2 with 2 X on cation sites and 1 anion vacancy, in a cell of 32 formula units, as a (001) film at +1% strain: the element X changes", "Hf0.5Zr0.5O2 with 2 Ga on cation sites and 1 anion vacancy, in a cell of 32 formula units, as a (001) film: the strain changes", "Fluorite oxides with 2 Ga on cation sites and 1 anion vacancy, in a cell of 32 formula units, as a (001) film at +1% strain: the host changes"], "method": "Plane-wave PAW DFT in our DFT code, with static nuclei, in a neutral periodic cell of 32 formula units, Hf15Zr15Ga2O63. Structures were searched with the learned potential PET-MAD, which also proposed the steps, and relaxed on r²SCAN+rVV10's forces at the k-point (¼, ¼, ¼). Values in r²SCAN, PBEsol and LDA are each relaxed again in that functional, on its own lattice, and HSE06's are single points on the r²SCAN+rVV10 structures. Energies, gaps and charges are taken on four k-points that include Γ, after a search for lower electronic states, which also tries spin in the main method, and in the others if the gap is narrow. A gap is between the last filled and the first empty level there, a defect's included. The smooth cutoff is centred at 570 eV, or 510 eV in HSE06. The film is a bulk cell with no surfaces, whose plane is held at this strain from the same composition's stress-free polar phase (positive is tensile). It can stretch and shear out of that plane. The polar phase's long axis is a, its polar and spacer layers alternate along b, and its polar axis is c. Space groups are those of the pure oxides. Each phase was tested for a plateau by relaxing its atoms further, towards 0.001 eV/Å, and then its cell if they moved, and any fall of over 0.5 meV per formula unit was kept. The cations are in one fixed quasi-random arrangement. Coordinations are Hoppe's effective ones, with their weighted bond lengths. PET-MAD tried each compensating vacancy or guest anion on each site in turn, separately in each stress-free phase. The search for the tetragonal phase leans against forms in which Hf and Zr lose their eighth bond, and of two searches for a sevenfold phase, one that keeps it whole is preferred to one that half collapses. Each rival phase is clamped to the same plane, in the lowest of the orientations that fit it best. The polar phase has the film's named orientation, and is listed again in its own lowest one, which is the fair match for its rivals. Lattices are in the first one's axes. The orientations that are tried follow the pure phase's shape and symmetry, so with dopants or vacancies an untried one can lie lower. The other methods keep the main one's orientations, which needn't be their lowest, as the functionals differ in how far they favour a denser one. A phase that wasn't found may last in an orientation that fits less well. Two cells' levels are lined up by the mean electrostatic potential at their O atoms. There is no vibrational, surface or interface energy.", "known_errors": ["The checks against measurements give mean differences, for r²SCAN+rVV10 unless another method is named. Our marks were set beforehand. A value's is in brackets, and changes between compositions or stresses have to be within 50% of their size, with 80% going the right way.", "The polar phase's lattice constants, against measured ones of HfO2 with Ce, Y or Zr and of ZrO2: 0.6% off on 16 values (mark 1%). This met our marks.", "The HSE06 gap, against a film of Hf0.5Zr0.5O2: 6% too high on 1 value (mark 10%). This met our marks.", "The tetragonal phase's energy over the monoclinic's at 0 K, against the heats of that change in hot HfO2 and ZrO2: 28% too high on 2 values (mark 30%); the change is 98% off. This missed our marks.", "Whether the dopants with which one lab found a high remanent polarisation (Y, La, Sr, Ba, Nd, Sm and Er) favour polar over monoclinic HfO2, at 6.25%, more than those with a low one (Al, Ga, In, Mg, Co and Ni): 42 of 42 pairs go the right way. This met our marks. The order within either group wasn't tested.", "Which way HfO2's phases move with more Y, Sr, Ba, Mg or Ce, against experiment: 5 of 6 go the right way. This met our marks. The wrong one is Mg's.", "Other dopants weren't checked, nor the effects of vacancies or strain.", "VASP's r²SCAN+rVV10 differs by 6% on 23 energies (of 36 meV per formula unit on average).", "In undoped crystals, on 33 energies (of 47 meV per formula unit on average), the differences from the RPA are 6% for r²SCAN+rVV10, 33% for r²SCAN, 13% for PBEsol, 35% for LDA and 50% for HSE06.", "A doped cell's stress-free phases are searched twice, the second time harder. So a lower form may remain.", "Another quasi-random arrangement of the dopants changed 84 energies between phases by 24% on average, and 28 meV per formula unit at most."], "energy_over_the_polar_phase_meV_per_formula_unit": {"monoclinic (P2₁/c)": {"r²SCAN+rVV10": -32.7, "r²SCAN": -50.6, "PBEsol": -49.1, "LDA": -35.6, "HSE06": -59.6, "methods_agree_on_the_sign": "yes"}, "antipolar orthorhombic (Pbca)": {"r²SCAN+rVV10": -4.6, "r²SCAN": 2.2, "PBEsol": -3.7, "LDA": -7.4, "HSE06": 6.5, "methods_agree_on_the_sign": "no"}, "best-oriented polar": {"r²SCAN+rVV10": -4.9, "r²SCAN": -4.9, "PBEsol": -4.6, "LDA": -4.6, "HSE06": -3.9, "methods_agree_on_the_sign": "yes"}}, "lowest_of_these": {"r²SCAN+rVV10": "monoclinic", "r²SCAN": "monoclinic", "PBEsol": "monoclinic", "LDA": "monoclinic", "HSE06": "monoclinic"}, "changes": {"from": "Hf0.5Zr0.5O2 with Ga on 6.25% of the cation sites and compensating vacancies on 1.56% of the O sites, as a (001) film at 0% biaxial strain", "the monoclinic (P2₁/c) phase's energy over that of the polar phase in the film's named orientation, in meV per formula unit": {"r²SCAN+rVV10": -7.5, "r²SCAN": -12.5, "PBEsol": -7.3, "LDA": -4.9, "HSE06": -12.3, "methods_agree_on_the_sign": "yes"}, "the antipolar orthorhombic (Pbca) phase's energy over that of the polar phase in the film's named orientation, in meV per formula unit": {"r²SCAN+rVV10": -2.5, "r²SCAN": -1.2, "PBEsol": -2.7, "LDA": -3.8, "HSE06": -0.7, "methods_agree_on_the_sign": "too close to tell"}, "the best-oriented polar phase's energy over that of the polar phase in the film's named orientation, in meV per formula unit": {"r²SCAN+rVV10": -4.9, "r²SCAN": -4.9, "PBEsol": -4.6, "LDA": -4.6, "HSE06": -3.9, "methods_agree_on_the_sign": "yes"}, "the polar phase's gap, in eV": {"r²SCAN+rVV10": -0.07, "r²SCAN": -0.06, "PBEsol": -0.05, "LDA": -0.07, "HSE06": -0.06, "methods_agree_on_the_sign": "yes"}, "the polar phase's last filled and first empty levels, in eV": {"HSE06": [-0.02, -0.09]}}, "phases": {"polar orthorhombic (Pca2₁)": {"search": "PET-MAD relaxed 17 starts, of which 17 kept this phase, and r²SCAN+rVV10 refined 1.", "r²SCAN+rVV10": {"a_b_c_A": [5.296, 5.077, 5.031], "angles_deg": [90.2, 90.1, 90.0], "volume_per_cation_site_A3": 33.82, "by_element": {"Ga": {"coordination": 4.8, "bond_A": 1.959, "bader_charge_e": 2.0}, "Hf": {"coordination": 6.6, "bond_A": 2.132, "bader_charge_e": 2.73}, "Zr": {"coordination": 6.5, "bond_A": 2.141, "bader_charge_e": 2.69}, "O": {"coordination": 3.3, "bond_A": 2.126, "bader_charge_e": -1.35}}, "mean_anion_shifts_from_fluorite_A": {"tetragonal_along_a": 0.365, "polar_along_c": 0.236, "antipolar_along_c": 0.244}, "mean_stress_in_the_plane_GPa": 4.0, "rms_shift_from_the_pure_phase_A": 0.14}, "r²SCAN": {"a_b_c_A": [5.316, 5.089, 5.046], "angles_deg": [90.2, 90.0, 90.0]}, "PBEsol": {"a_b_c_A": [5.288, 5.073, 5.024], "angles_deg": [90.3, 90.1, 90.0]}, "LDA": {"a_b_c_A": [5.237, 5.035, 4.98], "angles_deg": [90.2, 90.2, 90.0]}, "gap_eV": {"r²SCAN+rVV10": 3.95, "r²SCAN": 3.98, "PBEsol": 3.52, "LDA": 3.52, "HSE06": 5.08}, "lowest_sites_found": [{"what": "anion vacancy", "bonded_sites": ["Ga", "Zr", "Zr"], "nearest_dopant_A": 2.1}]}, "monoclinic (P2₁/c)": {"search": "PET-MAD relaxed 22 starts, of which 22 kept this phase, and r²SCAN+rVV10 refined 4.", "r²SCAN+rVV10": {"a_b_c_A": [5.296, 5.077, 5.162], "angles_deg": [90.2, 99.3, 90.0], "volume_per_cation_site_A3": 34.24, "by_element": {"Ga": {"coordination": 5.1, "bond_A": 1.977, "bader_charge_e": 2.0}, "Hf": {"coordination": 6.6, "bond_A": 2.117, "bader_charge_e": 2.72}, "Zr": {"coordination": 6.5, "bond_A": 2.123, "bader_charge_e": 2.68}, "O": {"coordination": 3.4, "bond_A": 2.113, "bader_charge_e": -1.35}}, "mean_stress_in_the_plane_GPa": -3.7}, "r²SCAN": {"a_b_c_A": [5.316, 5.089, 5.174], "angles_deg": [90.2, 99.4, 90.0]}, "PBEsol": {"a_b_c_A": [5.288, 5.073, 5.159], "angles_deg": [90.2, 99.6, 90.0]}, "LDA": {"a_b_c_A": [5.237, 5.035, 5.118], "angles_deg": [90.2, 99.6, 90.0]}, "gap_eV": {"r²SCAN+rVV10": 4.22, "r²SCAN": 4.26, "PBEsol": 3.67, "LDA": 3.64, "HSE06": 5.35}, "last_filled_and_first_empty_levels'_shifts_from_the_polar_phase_eV": {"HSE06": [0.11, 0.38]}, "lowest_sites_found": [{"what": "anion vacancy", "bonded_sites": ["Ga", "Hf", "Zr"], "nearest_dopant_A": 2.1}]}, "antipolar orthorhombic (Pbca)": {"search": "PET-MAD relaxed 18 starts, of which 18 kept this phase, and r²SCAN+rVV10 refined 2.", "r²SCAN+rVV10": {"a_b_c_A": [5.296, 5.077, 4.965], "angles_deg": [90.3, 90.5, 90.0], "volume_per_cation_site_A3": 33.38, "by_element": {"Ga": {"coordination": 4.9, "bond_A": 1.985, "bader_charge_e": 2.0}, "Hf": {"coordination": 6.8, "bond_A": 2.139, "bader_charge_e": 2.73}, "Zr": {"coordination": 6.6, "bond_A": 2.147, "bader_charge_e": 2.68}, "O": {"coordination": 3.4, "bond_A": 2.131, "bader_charge_e": -1.35}}, "mean_stress_in_the_plane_GPa": 3.5}, "r²SCAN": {"a_b_c_A": [5.316, 5.089, 4.978], "angles_deg": [90.3, 90.5, 90.0]}, "PBEsol": {"a_b_c_A": [5.288, 5.073, 4.961], "angles_deg": [90.3, 90.5, 90.0]}, "LDA": {"a_b_c_A": [5.237, 5.035, 4.923], "angles_deg": [90.3, 90.5, 90.0]}, "gap_eV": {"r²SCAN+rVV10": 4.09, "r²SCAN": 4.14, "PBEsol": 3.62, "LDA": 3.59, "HSE06": 5.24}, "last_filled_and_first_empty_levels'_shifts_from_the_polar_phase_eV": {"HSE06": [0.0, 0.16]}, "lowest_sites_found": [{"what": "anion vacancy", "bonded_sites": ["Ga", "Zr", "Zr"], "nearest_dopant_A": 2.1}]}, "tetragonal (P4₂/nmc)": {"search": "PET-MAD relaxed 25 starts, of which 25 kept this phase, and r²SCAN+rVV10 refined 4.", "not_found": "In r²SCAN+rVV10 it distorted past our own limits for counting it as that phase. It ended 0.30 Å rms from the pure tetragonal phase, with 0 atoms over 0.7 Å from its sites, and 32% of the way to the polar phase. That end lies at +15.5 meV per formula unit from the polar phase."}, "best-oriented polar": {"search": "PET-MAD relaxed 18 starts, of which 18 kept this phase, and r²SCAN+rVV10 refined 2.", "r²SCAN+rVV10": {"a_b_c_A": [5.296, 5.077, 5.004], "angles_deg": [90.3, 89.9, 90.0], "volume_per_cation_site_A3": 33.64, "by_element": {"Ga": {"coordination": 4.9, "bond_A": 1.963, "bader_charge_e": 2.0}, "Hf": {"coordination": 6.6, "bond_A": 2.13, "bader_charge_e": 2.73}, "Zr": {"coordination": 6.5, "bond_A": 2.138, "bader_charge_e": 2.69}, "O": {"coordination": 3.3, "bond_A": 2.124, "bader_charge_e": -1.35}}, "mean_stress_in_the_plane_GPa": 2.3}, "r²SCAN": {"a_b_c_A": [5.316, 5.089, 5.017], "angles_deg": [90.3, 90.0, 90.0]}, "PBEsol": {"a_b_c_A": [5.288, 5.073, 4.998], "angles_deg": [90.3, 90.0, 90.0]}, "LDA": {"a_b_c_A": [5.237, 5.035, 4.958], "angles_deg": [90.3, 90.0, 90.0]}, "gap_eV": {"r²SCAN+rVV10": 3.98, "r²SCAN": 4.01, "PBEsol": 3.54, "LDA": 3.54, "HSE06": 5.1}, "last_filled_and_first_empty_levels'_shifts_from_the_polar_phase_eV": {"HSE06": [-0.01, 0.02]}}, "non-polar orthorhombic (Pbcn)": {"not_found": "It wasn't found without stress, so it wasn't tried as a film."}}, "r²SCAN+rVV10_structure_of_the_polar_phase": {"cell_A": [[10.592, 0.0, 0.0], [0.0, 10.154, 0.0], [-0.017, -0.035, 10.062]], "fractional_positions": {"Ga": "0.9998 0.0025 0.0081; 0.2258 0.4951 0.2667", "Hf": "0.0145 0.0077 0.5002; 0.9826 0.2353 0.7569; 0.0128 0.5062 0.5020; 0.9933 0.7446 0.2489; 0.2654 0.2441 0.4980; 0.2615 0.7361 0.4904; 0.4863 0.2489 0.2513; 0.4818 0.2473 0.7511; 0.5238 0.5094 0.9959; 0.5144 0.5082 0.4963; 0.4899 0.7434 0.2514; 0.7299 0.0090 0.7487; 0.7630 0.2436 0.9985; 0.7671 0.2419 0.4991; 0.7702 0.7468 0.9989", "Zr": "0.9874 0.2396 0.2463; 0.0208 0.5067 0.0039; 0.9835 0.7460 0.7495; 0.2355 0.0090 0.2471; 0.2400 0.0140 0.7413; 0.2647 0.2520 0.0133; 0.2329 0.5077 0.7458; 0.2735 0.7246 0.0152; 0.5096 0.0093 0.9980; 0.5144 0.0089 0.4960; 0.4786 0.7432 0.7446; 0.7361 0.0089 0.2448; 0.7402 0.5065 0.2500; 0.7359 0.5103 0.7455; 0.7648 0.7434 0.4964", "O": "0.1398 0.1459 0.1315; 0.1136 0.1408 0.3796; 0.1373 0.1479 0.6295; 0.0994 0.0963 0.8805; 0.0707 0.4028 0.1769; 0.1801 0.4083 0.4314; 0.0637 0.4069 0.6805; 0.1813 0.4052 0.9204; 0.1539 0.6242 0.1387; 0.1082 0.6430 0.3813; 0.1345 0.6426 0.6269; 0.1188 0.6562 0.8845; 0.0838 0.8935 0.1399; 0.1757 0.9020 0.4145; 0.0720 0.9073 0.6737; 0.3893 0.1152 0.1269; 0.3636 0.1078 0.3750; 0.3847 0.1092 0.6254; 0.3518 0.1184 0.8763; 0.3208 0.3546 0.1840; 0.4331 0.3394 0.4311; 0.3175 0.3438 0.6746; 0.4346 0.3456 0.9287; 0.4094 0.6240 0.1120; 0.3581 0.6022 0.3612; 0.3834 0.6091 0.6166; 0.3671 0.6045 0.8710; 0.3263 0.8473 0.1746; 0.4293 0.8389 0.4259; 0.3127 0.8436 0.6664; 0.3976 0.8604 0.9120; 0.6369 0.1444 0.1229; 0.6146 0.1450 0.3732; 0.6354 0.1446 0.6240; 0.6031 0.1415 0.8739; 0.5717 0.4094 0.1750; 0.6813 0.4082 0.4288; 0.5655 0.4115 0.6774; 0.6864 0.4102 0.9236; 0.6506 0.6413 0.1237; 0.6133 0.6409 0.3732; 0.6332 0.6443 0.6215; 0.6134 0.6493 0.8735; 0.5702 0.9064 0.1708; 0.6783 0.9074 0.4221; 0.5637 0.9096 0.6753; 0.6746 0.9067 0.9244; 0.8891 0.1030 0.1155; 0.8638 0.1072 0.3722; 0.8872 0.1069 0.6223; 0.8457 0.1210 0.8650; 0.8201 0.3399 0.1749; 0.9297 0.3432 0.4249; 0.8196 0.3417 0.6764; 0.9373 0.3389 0.9313; 0.8986 0.6136 0.1249; 0.8652 0.6098 0.3740; 0.8842 0.6092 0.6237; 0.8654 0.6115 0.8751; 0.8247 0.8443 0.1752; 0.9312 0.8471 0.4202; 0.8173 0.8455 0.6727; 0.9311 0.8548 0.9208"}}, "run_times": ["one phase's search with PET-MAD, and its r²SCAN+rVV10 relaxations in our DFT code, 5 runs (95 atoms): 739 to 1,706 s each on 4 vCPUs (AMD EPYC).", "one phase's search with PET-MAD, and its r²SCAN+rVV10 relaxations in our DFT code, 5 runs (95 atoms): 730 to 2,903 s each on 8 vCPUs (AMD EPYC).", "tighter r²SCAN+rVV10 relaxations of the phases in our DFT code, 6 runs (95 atoms): 103 to 1,288 s each on 8 vCPUs (Intel Xeon).", "one phase's r²SCAN+rVV10 relaxations in our DFT code as a clamped film, with starts and steps from PET-MAD, 5 runs (95 atoms): 192 to 635 s each on 8 vCPUs (AMD EPYC, Intel Xeon).", "r²SCAN+rVV10 single points in our DFT code, with a search for lower electronic states and Bader charges (95 atoms): 1,626 s on 8 vCPUs (AMD EPYC).", "the phases, bands and saddle relaxed again in r²SCAN, in our DFT code, with steps from PET-MAD (95 atoms): 4,743 s on 8 vCPUs (AMD EPYC).", "tighter r²SCAN relaxations of the phases in our DFT code (95 atoms): 578 s on 8 vCPUs (Intel Xeon).", "r²SCAN single points in our DFT code, with a search for lower electronic states (95 atoms): 638 s on 8 vCPUs (AMD EPYC).", "the phases, bands and saddle relaxed again in PBEsol, in our DFT code, with steps from PET-MAD (95 atoms): 2,399 s on 8 vCPUs (AMD EPYC).", "tighter PBEsol relaxations of the phases in our DFT code (95 atoms): 287 s on 8 vCPUs (AMD EPYC).", "PBEsol single points in our DFT code, with a search for lower electronic states (95 atoms): 267 s on 8 vCPUs (AMD EPYC).", "the phases, bands and saddle relaxed again in LDA, in our DFT code, with steps from PET-MAD (95 atoms): 3,788 s on 8 vCPUs (Intel Xeon).", "tighter LDA relaxations of the phases in our DFT code (95 atoms): 404 s on 8 vCPUs (Intel Xeon).", "LDA single points in our DFT code, with a search for lower electronic states (95 atoms): 380 s on 8 vCPUs (Intel Xeon).", "HSE06 single points in our DFT code, with a search for lower electronic states (95 atoms): 5,199 s on 16 vCPUs (Intel Xeon).", "HSE06 single points in our DFT code, with a search for lower electronic states, 2 runs (95 atoms): 15 to 80 s each on one H100."]}